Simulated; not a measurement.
{"formula": "TiWP2", "space_group": "Imm2", "property": "electric field gradients and quadrupole couplings", "method": {"name": "r²SCAN", "program": "dft", "known_error": "In our tests on 74 crystals, 83 quadrupole couplings of various elements lay typically 10% from the measured ones, and within 25% four times in five, though small ones can be far off."}, "notes": ["The gradients are for atoms at rest. Vzz is the tensor's principal value of largest size. A coupling is the size of eQVzz/h, for the isotope's tabulated quadrupole moment Q (Stone, IAEA, INDC(NDS)-0833, 2021). A site's number counts its element's sites in the structure's order.", "Spin–orbit coupling is left out, which can move the gradients at and beside W. In our tests it moved some heavy elements' by next to nothing, and Bi's in Bi₂Se₃ by over half.", "We haven't compared a gradient at W with measurement, so the known error doesn't cover it."], "caution": "Some of these results are doubtful; see the notes after them.", "values": {"sites": {"Ti": {"Vzz_1e21_V_per_m2": 2.1, "asymmetry": 0.63, "Vzz_axis": "along c", "isotope": "49Ti", "quadrupole_coupling_size_MHz": 12.5, "highest_NQR_line_MHz": 2.57}, "W": {"Vzz_1e21_V_per_m2": -9.91, "asymmetry": 0.55}, "P1": {"Vzz_1e21_V_per_m2": 2.21, "asymmetry": 0.5}, "P2": {"Vzz_1e21_V_per_m2": 0.64, "asymmetry": 0.81}}}, "structure": {"cell": {"a": 3.216, "b": 3.282, "c": 11.147}, "sites": [["Ti", "2a", 0, 0, 0], ["W", "2b", 0, 0.5, 0.2449], ["P", "2a", 0, 0, 0.5802], ["P", "2b", 0, 0.5, 0.8323]], "relaxed_in": "r²SCAN", "starting_structure": "a calculated one from the Materials Project"}, "ground_state": {"method": "r²SCAN", "program": "dft", "energy_above_hull_meV_per_atom": 0, "magnetic_order": "none"}, "notes_on_the_results": {"notes": ["At W, P1 and P2, a coarser mesh of k-points may change the gradient by up to a quarter, or by 0.04 × 10²¹ V/m² where it is small.", "Where the asymmetry is near 1, Vzz's sign and axis say little."]}, "run_times": {"this_property": ["r²SCAN single point with electric field gradients, 2 runs (4 atoms): 20 s (7,776 k-points) and 30 s (18,432 k-points) on 16 vCPUs (AMD EPYC)."]}}